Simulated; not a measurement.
{"formula": "MnPu2N2Te2", "space_group": "C2/m", "property": "band gap", "method": {"name": "HSE06, without phonons or spin–orbit coupling", "program": "dft"}, "notes": ["HSE06 exaggerates a metal's splitting of the spins, and can make a half-metal of one that really has no such gap, or no moments.", "The calculation keeps the crystal's symmetry, so it could miss a gap that needs orbitals or charges to order, or atoms to pair.", "The remaining notes are on the crystal's structure and ground state.", "A partly filled 5f shell has several states in r²SCAN, and a calculation can end in one that is up to 0.1 eV per atom above the lowest, with another gap and another ranking of the magnetic orders. In our tests, r²SCAN's volumes for metals with moments on plutonium ran from 6% too small to 10% too large.", "The ground state's moments on plutonium are the spins alone, without the orbital moments that spin–orbit coupling brings. The real moments on plutonium, and their order, may be quite different, and in many such metals they vanish.", "DFT can miss strong correlation in the 5f bands of plutonium, so the real states at the Fermi level may be quite different.", "r²SCAN can give a metal moments that are too large, or that the real one lacks, and can choose the wrong order."], "caution": "Some of these results are doubtful; see the notes after them.", "structure": {"cell": {"a": 11.431, "b": 3.899, "c": 7.612, "beta": 122.35}, "sites": [["Mn", "2a", 0, 0, 0], ["Pu", "4i", 0.1931, 0, 0.7771], ["N", "4i", 0.1926, 0, 0.0695], ["Te", "4i", 0.4295, 0, 0.6631]], "relaxed_in": "r²SCAN", "starting_structure": "a calculated one from the Alexandria database"}, "values": {"band_gap_eV": 0.0, "gap_of_one_spin_eV": 1.79}, "ground_state": {"method": "r²SCAN", "program": "dft", "energy_above_hull_meV_per_atom": 0, "band_gap_eV": 0.0, "band_gap_with_spin_orbit_eV": 0.0, "magnetic_order": "ferromagnetic"}, "notes_on_the_results": {"notes": ["It is a half-metal in HSE06: the minority spin has a gap of 1.79 eV, with the Fermi level about 0.5 eV above the gap's lower edge.", "In r²SCAN it is a half-metal too."], "on_the_method": {"known_error": "In our tests HSE06 and r²SCAN disagreed on which magnets are half-metals, as on Co₂MnSi and Co₂FeSi, and we have no test of one spin's gap against measurement."}}, "run_times": {"this_property": ["HSE06 single point with band energies, 2 runs (7 atoms, 108 k-points, bands at 12 k-points, spin-polarised): 16 to 35 min each on 16 vCPUs (Intel Xeon).", "PBEsol+U single point, 3 runs (7 atoms, 24 k-points, spin-polarised): 14 to 49 s each on 4 vCPUs (Intel Xeon), summing to 77 s.", "PBEsol+U search for the lowest filling of the orbitals (7 atoms, 24 k-points, spin-polarised, light settings): 2.8 min on 4 vCPUs (Intel Xeon).", "HSE06 single point with band energies, with its SCF unconverged, 4 runs (7 atoms, 108 k-points, bands at 12 k-points, spin-polarised): 66 s to 2.9 min each on 16 vCPUs (Intel Xeon), summing to 8.4 min.", "Together these used 16 vCPU-hours."]}}